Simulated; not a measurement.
{"formula": "HfTiO4", "space_group": "P-1", "property": "point defect", "of": {"defect": "Cl on O's site", "site": ["O", "2i", 0.218, 0.0831, 0.8826]}, "method": {"name": "r²SCAN supercell at one k-point, searched from several starting structures in PBEsol, relaxed in VASP, given its energies by single points in our DFT code, corrected for its size, and set against HSE06's band edges, with VASP's changes of energy in a larger supercell of 192 atoms", "program": "VASP 6.6.1 for the supercells' structures, with our DFT code for their energies, our DFT code for the band edges and the permittivity, and pydefect 0.10.1 for the correction", "known_error": "Twenty donors' levels were 0.15 eV from measured ones on average, but the seven deeper than 0.1 eV were 0.4 off and the worst 1.4; formation energies were 0.5 eV off for Schottky and Frenkel pairs, nearly all in halides, and a like calculation of neutral oxygen vacancies was 0.8 eV off; those tests had no larger supercell. All those tests but the oxygen vacancies' had VASP's energies for the supercells, and not our DFT code's. The cells weren't relaxed again in our DFT code, which would usually change the energies only slightly. A capture's relaxation and emission peak are more sensitive to that."}, "notes": ["Only the nearest neighbours are listed, so longer bonds may be left out. An element's sites are numbered in the order in which the structure lists them. In such a compound of Ti, HSE06's gap may be too wide as well as too narrow, and the levels' depths err with it. The edges' error also passes into the formation energies of charged states, and of those with a shallow or localised carrier.", "The remaining notes are on the crystal's structure and ground state.", "In a wide-gap oxide of Ti, V, Nb, Ta, Mo or W, the gap in r²SCAN is typically 0 to 15% below the measured edge of absorption, by our tests."], "caution": "Some of these results are doubtful; see the notes after them.", "values": {"host_band_gap_eV": 4.92, "stable_charges": [1, 0], "further_charges_may_be_stable": true, "transition_levels": [{"charges": "+1/0", "above_valence_band_eV": 4.07, "below_conduction_band_eV": 0.84}], "formation_energy_with_fermi_level_at_valence_band_top_eV": {"+1": -1.93, "0": 2.14}, "formation_energy_with_fermi_level_in_mid_gap_eV": 0.53, "growth_for_these_energies": {"favours_the_defect": "most", "chemical_potentials_from_elements_at_0_K_eV": {"Cl": -1.9, "O": -4.0}, "in_equilibrium_with": ["the phases into which the crystal would decompose, in its place", "solid TiO₂ from the Materials Project", "solid TiOCl from our own calculations"]}, "unpaired_electrons": {"+1": 0, "0": 1}, "capture_of_a_carrier": {"charge_before": 0, "captures": "hole", "zero_phonon_line_eV": 4.07, "relaxation_energy_eV": null, "mean_phonon_energy_meV": null, "huang_rhys_factor": null, "classical_barrier_to_nonradiative_capture_eV": null, "emission_peak_if_radiative_eV": null, "emission_width_at_300_K_eV": null}}, "structure": {"cell": {"a": 4.88, "b": 5.021, "c": 5.354, "alpha": 94.65, "beta": 92.22, "gamma": 94.22}, "sites": [["Hf", "2i", 0.0248, 0.2801, 0.2184], ["Ti", "2i", 0.473, 0.2427, 0.6911], ["O", "2i", 0.218, 0.0831, 0.8826], ["O", "2i", 0.2474, 0.5915, 0.0779], ["O", "2i", 0.2557, 0.524, 0.5628], ["O", "2i", 0.291, 0.0434, 0.3849]], "relaxed_in": "r²SCAN", "starting_structure": "an ordered model of a disordered alloy, made by putting other elements into a structure from the Materials Project or the Crystallography Open Database and relaxing it with the learned potential PET-OMat"}, "ground_state": {"method": "r²SCAN", "program": "our DFT code", "energy_above_hull_meV_per_atom": 16, "magnetic_order": "none"}, "notes_on_the_results": {"notes": ["Charges from +1 to −1 were calculated, in a supercell of 96 atoms whose images lie 10.7 Å apart. There, at one mean-value k-point, away from Γ, VASP relaxed 35 defect structures with PBEsol, and then, with r²SCAN, the best at each charge that the defect held. A relaxation stops, often at its first step in the second functional, once it is predicted to gain under 4 meV more in the first or 8 meV in the second, and that gain is counted. One that runs out of steps may have up to 50 meV left. The size correction (after Kumagai and Oba) uses a static permittivity of 18 to 30 by axis. Each of three sites of O had its own search through the charges. The numbers here are for the site O1, on which the defect costs least in r²SCAN, to within 0.05 eV, at a charge of 0. Of the four sites that O has, only three were calculated.", "Aligned by the mean electrostatic potential, HSE06's valence-band top lies 0.67 eV below r²SCAN's, and its conduction-band bottom 0.63 eV above r²SCAN's, whose gap is 3.61 eV with the supercell's settings. These values leave out spin–orbit coupling, which hardly changes the ground state's gap. Unless it is said below, a deep level stays put while those edges move, so its depth changes by that edge's shift.", "The formation energies and levels are from single points in our DFT code with r²SCAN, at the same k-point, on the structures that VASP relaxed: the perfect cell's and the defect's at charges of +1 and 0. The elements' energies are our DFT code's too, as the chemical potentials are. The structures, the spins, the orbitals that decide which states count, the changes in the larger supercell and the relaxation that follows a capture are VASP's. So are r²SCAN's own gap and band edges above, and the energy by which the perfect crystal traps a carrier, which therefore compares only roughly with the energies here. Any other structure's energy is VASP's, plus the two codes' difference at the nearest of those charges.", "With r²SCAN, VASP also relaxed the states that are stable or nearly so in a larger supercell, of 192 atoms whose images lie 13.5 Å apart, and corrected them likewise. That changed their energies by −0.04 eV at +1 and −0.09 eV at 0. The results include those changes, while the structures, the relaxation that follows a capture and any other state's energy are the first cell's. Counting from the valence-band top, the first cell alone gave (+1/0) at 4.12 eV.", "At a charge of +1, it has 1 Ti at 2.30 Å, 2 Hf at 2.45 to 2.54 Å and 5 O at 2.72 to 2.81 Å, where O had 1 Ti at 1.82 Å, 2 Hf at 2.12 to 2.25 Å and 5 O at 2.63 to 2.77 Å, and lies 0.3 Å off the site. At a charge of 0, with one unpaired electron and 62% of the atoms' spin on one Ti, it has 1 Ti at 2.29 Å, 2 Hf at 2.44 to 2.53 Å and 4 O at 2.72 to 2.77 Å, where O had 1 Ti at 1.82 Å, 2 Hf at 2.12 to 2.25 Å and 4 O at 2.63 to 2.77 Å.", "These energies put the crystal 16 meV per atom above its competing phases of other formulas, which is within the functional's error, so it is taken as level with them, which narrows the chemical potentials' range or fixes them.", "At a charge of 0 the defect can capture a hole from the valence-band top, which frees 4.07 eV. The energy that the atoms then give to phonons is too sensitive to the small forces that were left on the initial structure, so it isn't given, and nor is what follows from it. Any error in HSE06's gap passes into these energies. The hole is taken from its band's edge, though by this method it first traps itself in this crystal, by 0.48 eV, which would lower the zero-phonon line by as much.", "At a charge of −1 the extra electrons spread widely from each of the search's usual starting structures that settled in PBEsol, whose conduction band lies too low. A DX centre isn't ruled out.", "The levels on the other sites are only for information, and are from r²SCAN's energies in the first supercell, counted from HSE06's valence-band top. On O3 it costs 0.49 eV more in mid-gap, and has (+1/0) at 4.08 eV. On O4 it costs 0.67 eV more in mid-gap, and has (+1/0) at 4.08 eV.", "Cl₂ and O₂ are taken as no richer than at 1000 K and 1 bar, and all else is at 0 K. With the Fermi level less than 1.93 eV above the valence-band top its energy is below zero, so it would form until it had pushed the Fermi level back. The supercell's shape and volume were held, and the strain around this Cl reaches its images, so the formation energies may be too high or too low."]}, "run_times": {"this_property": ["Our DFT code, r²SCAN single point, 4 runs: from 9 s (12 atoms, 80 k-points) to 92 s (96 atoms, 1 k-point, spin-polarised) on 4 vCPUs (Intel Xeon), summing to 3.5 min.", "Our DFT code, HSE06 single point with band energies (12 atoms, 48 k-points, bands at 8 k-points): 93 s on 16 vCPUs (AMD EPYC).", "Our DFT code, r²SCAN single point with band energies (12 atoms, 160 k-points, bands at 4 k-points): 17 s on 4 vCPUs (Intel Xeon 6975P-C).", "Our DFT code, r²SCAN DFPT Γ-point phonons, permittivity and Born charges with their ground state (12 atoms, 80 k-points, further k-points of its own for the field's response): 1.7 min on 4 vCPUs (Intel Xeon Platinum 8488C).", "pydefect, finite-size charge corrections, 41 runs: 2 to 3 s each on 4 vCPUs, summing to 87 s.", "Its runs, timed or not, include those on the perfect crystal, and any on an element, but not those behind its hull of competing phases."]}}